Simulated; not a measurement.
{"material": "amorphous Ti₄₉Ta₃₁Al₂₀ oxide", "family": "optical oxide films and glasses", "design": {"base": "Ti", "second": "Al", "second_percent": 20, "third": "Ta", "third_percent": 31, "fourth": null, "fourth_percent": 0}, "nominal_atomic_percent": {"Al": 6.55, "O": 67.27, "Ta": 10.15, "Ti": 16.04}, "method": "One cell of this glass, which learned potentials quenched from the melt and DFT then relaxed. One cell's values scatter about the glass's. Springs kept the hot anions from pairing. So fast a quench leaves more disorder than a real glass has, and the composition may really crystallise or unmix. VASP then calculated the cells in r²SCAN+rVV10 at one k-point, without spin. A cell counts as relaxed if no force is over 0.15 eV/Å. A learned potential proposes how the ions follow a strain or a field, and directions in which it slides are pinned. That can leave one cell's modulus a fifth too high. The moduli are Voigt's averages, an upper bound. Neighbours are counted within 1.32 times the cation's usual distance to its three nearest anions, and their means are over the cations. The mean bond length averages each kind of bond's median. The formation energy is from the elements' crystals and molecules, whose runs had their own cutoff and k-meshes, with no correction. The electrons' responses are plain r²SCAN's. The spectrum is of independent electrons on a finer mesh, with the empty bands raised by HSE06's shift. Tauc's line is fitted where α is 30,000 to 200,000 per cm, and no gap is given where it ends well below the cells' lowest transitions. The index is at 633 nm, from ε∞ in a finite field, with that spectrum's dispersion.", "check_against_measurements": {"summary": "Against measurements on dense films and bulk glasses of oxides and oxynitrides, this method's mean error, and its root-mean-square error in a change, were: density 1% low and 5% (45 cases); Young's modulus 18% low and 21% (29 cases); index 1% high and 3% (34 cases); dielectric constant κ 3% low and 37% (76 cases); Tauc gap 13% low and 23% (31 cases, and 1 with no value). Over amorphous materials of all sorts, they were 1% high and 2% for 50 bond lengths, and 1% high and 13% for 53 coordination numbers. No formation energy or thermal conductivity was compared.", "properties": {"density": {"bar": "met", "least_change_taken_as_resolved": "12%"}, "Young's modulus": {"bar": "missed, with an error in a change of 21% (23% among films), against a bar of 11% and 64% for predicting no change", "least_change_taken_as_resolved": "26%"}, "refractive index": {"bar": "missed, with an error in a change of 4.1% among films, against a bar of 3.5% and 19% for predicting no change", "least_change_taken_as_resolved": "7%"}, "dielectric constant κ": {"bar": "missed, with an error in a change of 37% (45% among films), against a bar of 15% and 90% for predicting no change", "least_change_taken_as_resolved": "57%"}, "Tauc gap": {"bar": "missed, with an error in a change of 23%, against a bar of 9% and 39% for predicting no change", "least_change_taken_as_resolved": "26%"}, "mean bond length": {"bar": "missed, with an error in a change of 2.7% among films, against a bar of 2% and 22% for predicting no change", "least_change_taken_as_resolved": "4%"}, "mean coordination number": {"bar": "missed, with an error in a change of 13% (15% among films), against a bar of 10% and 69% for predicting no change", "least_change_taken_as_resolved": "17%"}}}, "atoms_in_the_cell": {"Al": 6, "O": 66, "Ta": 10, "Ti": 16}, "density_g_per_cm3": 5.543, "youngs_modulus_gpa": 131.967, "mean_coordination": 5.75, "mean_bond_length_angstrom": 1.957, "formation_energy_ev_per_atom": -3.171, "static_dielectric_constant": 21.158, "refractive_index": 2.24, "tauc_gap_ev": 4.061, "bulk_modulus_gpa": 77.808, "shear_modulus_gpa": 54.204, "electronic_dielectric_constant": 4.771, "hse06_gap_between_levels_at_gamma_ev": 3.897, "failures": [], "structure_from_the_learned_potential": {"cubic_cell_side_angstrom": 10.59, "positions_angstrom": {"Al": [[7.472, 8.713, 6.99], [5.753, 0.76, 0.509], [3.745, 6.587, 3.979], [7.298, 9.986, 2.907], [3.276, 1.777, 9.897], [4.554, 2.878, 2.443]], "O": [[2.345, 9.006, 6.332], [7.441, 10.375, 6.371], [1.355, 5.371, 2.038], [2.586, 1.419, 8.244], [7.066, 1.809, 1.275], [2.833, 5.043, 4.104], [0.517, 4.377, 4.961], [5.369, 4.991, 5.254], [0.156, 3.468, 7.561], [3.405, 3.543, 9.23], [1.712, 1.666, 5.504], [9.85, 1.724, 5.103], [9.765, 0.671, 8.858], [3.953, 6.919, 5.754], [3.389, 8.494, 8.929], [5.601, 8.602, 7.214], [5.966, 8.125, 10.068], [7.486, 7.326, 5.903], [6.794, 9.824, 1.232], [4.832, 5.882, 8.389], [9.266, 2.001, 0.03], [7.819, 4.374, 1.308], [8.102, 8.621, 8.691], [5.384, 3.699, 7.483], [3.938, 0.148, 10.43], [9.378, 8.865, 6.653], [5.02, 2.314, 10.37], [8.424, 3.317, 3.647], [2.885, 3.862, 6.53], [0.468, 9.768, 4.273], [1.581, 1.82, 0.151], [3.927, 2.46, 4.124], [6.446, 2.383, 5.147], [1.218, 9.782, 1.386], [9.855, 6.191, 10.359], [7.342, 5.888, 3.596], [8.231, 0.81, 3.384], [4.871, 1.134, 2.209], [5.834, 4.004, 2.828], [0.396, 7.738, 8.406], [1.363, 2.699, 3.194], [10.263, 1.12, 2.112], [8.358, 2.178, 7.031], [2.098, 7.397, 3.647], [10.442, 7.108, 5.112], [9.769, 6.187, 2.973], [1.999, 7.385, 0.162], [3.251, 3.474, 1.48], [4.023, 9.028, 4.133], [1.229, 4.439, 10.065], [4.929, 6.568, 2.698], [2.515, 0.302, 3.403], [7.244, 3.491, 9.327], [1.158, 9.975, 9.588], [9.417, 9.438, 10.58], [5.451, 5.223, 0.241], [0.552, 10.294, 7.064], [6.853, 0.672, 9.451], [3.534, 8.855, 1.594], [10.134, 3.774, 1.538], [1.969, 5.693, 8.045], [6.136, 10.398, 4.159], [8.378, 4.643, 5.828], [4.046, 0.259, 5.971], [8.256, 8.632, 3.485], [7.696, 6.987, 1.119]], "Ta": [[7.873, 1.177, 5.297], [8.14, 1.852, 8.957], [4.369, 0.491, 4.054], [1.003, 6.397, 9.633], [9.982, 9.34, 8.504], [8.572, 7.108, 4.43], [0.113, 0.537, 0.242], [8.616, 2.447, 1.949], [6.949, 4.197, 4.574], [5.372, 3.971, 9.409]], "Ti": [[6.218, 5.701, 1.828], [7.648, 8.522, 0.108], [0.683, 1.118, 3.844], [4.945, 7.711, 8.72], [2.238, 0.477, 6.821], [1.5, 3.708, 1.254], [4.097, 8.745, 5.946], [1.858, 3.927, 8.24], [0.924, 5.884, 3.713], [2.72, 9.275, 10.527], [0.491, 8.807, 5.772], [2.264, 9.12, 2.76], [2.357, 3.402, 4.732], [9.839, 3.476, 6.025], [4.381, 4.998, 6.745], [9.253, 5.436, 1.315]]}}, "structure_relaxed_by_dft": {"cubic_cell_side_angstrom": 10.435, "positions_angstrom": {"Al": [[7.325, 8.778, 6.912], [5.667, 0.453, 0.592], [3.807, 6.297, 3.946], [7.107, 9.647, 3.076], [3.188, 1.827, 9.97], [4.803, 2.642, 2.174]], "O": [[2.283, 9.001, 6.247], [7.56, 0.181, 6.887], [0.972, 5.238, 1.703], [2.438, 1.824, 8.24], [6.386, 2.091, 1.214], [2.671, 4.936, 3.558], [0.482, 4.303, 4.639], [4.883, 5.077, 4.854], [0.169, 3.454, 7.217], [3.764, 4.259, 8.288], [1.681, 1.722, 5.497], [9.695, 1.506, 4.944], [9.594, 0.727, 8.782], [3.8, 6.893, 5.779], [3.358, 8.393, 8.803], [5.517, 8.826, 7.212], [5.824, 8.016, 10.195], [7.081, 7.352, 5.89], [6.794, 9.602, 1.355], [5.285, 6.074, 8.145], [8.65, 1.452, 0.27], [7.783, 4.26, 1.551], [7.952, 8.455, 8.598], [5.9, 4.118, 6.789], [3.906, 0.236, 10.394], [9.177, 8.663, 6.451], [4.821, 2.463, 9.495], [8.085, 3.085, 4.0], [2.818, 4.039, 6.149], [0.481, 9.515, 4.126], [1.361, 1.755, 0.205], [3.85, 2.505, 3.846], [5.979, 2.136, 4.963], [1.285, 9.659, 1.478], [9.687, 5.834, 10.08], [7.139, 5.74, 3.731], [7.799, 0.836, 3.172], [4.963, 0.733, 2.418], [5.727, 3.959, 2.894], [0.333, 7.588, 8.394], [1.37, 2.575, 2.99], [10.009, 0.978, 2.246], [8.082, 2.492, 6.629], [2.195, 7.297, 3.629], [10.404, 6.91, 5.096], [9.564, 6.122, 2.982], [1.969, 7.278, 0.177], [3.359, 2.899, 1.12], [4.183, 9.048, 4.184], [1.552, 4.201, 9.802], [4.895, 6.568, 2.592], [2.584, 0.327, 3.617], [7.354, 3.237, 9.026], [1.137, 9.846, 9.472], [9.346, 9.162, 0.031], [5.562, 4.968, 0.224], [0.461, 10.173, 6.963], [6.581, 0.449, 9.419], [3.599, 8.734, 1.593], [9.922, 3.388, 1.383], [1.699, 5.672, 7.793], [6.339, 10.121, 4.662], [8.363, 4.945, 5.692], [3.953, 0.377, 6.148], [8.167, 8.379, 3.587], [7.703, 6.769, 1.143]], "Ta": [[7.691, 1.212, 5.146], [7.84, 1.469, 8.56], [4.502, 0.691, 4.283], [1.035, 6.134, 9.538], [9.848, 9.163, 8.375], [8.402, 6.869, 4.673], [10.418, 0.408, 0.393], [8.211, 2.38, 1.899], [6.587, 4.163, 4.857], [5.591, 4.065, 9.019]], "Ti": [[6.184, 5.578, 1.894], [7.584, 8.288, 0.186], [0.667, 0.976, 3.782], [5.009, 7.792, 8.674], [2.142, 0.634, 6.852], [1.473, 3.442, 1.28], [4.06, 8.72, 5.957], [1.89, 3.851, 7.882], [0.879, 5.859, 3.61], [2.663, 9.087, 0.005], [0.513, 8.647, 5.667], [2.426, 9.04, 2.856], [2.344, 3.39, 4.484], [9.575, 3.494, 5.767], [4.316, 5.199, 6.678], [9.34, 5.249, 1.344]]}}, "run_times": ["melt and quench on the learned potential PET-MAD-S 1.6 (with VASP's single points, to correct its pressure), 6 runs (98 to 104 atoms): 7,058 to 13,360 s each on 4 vCPUs (AMD EPYC).", "r²SCAN+rVV10 relaxation in VASP, 6 runs (98 to 104 atoms): 454 to 2,399 s each on 16 vCPUs (AMD EPYC, Intel Xeon).", "r²SCAN response to a field in VASP, 4 runs (98 to 103 atoms): 960 to 2,029 s each on 16 vCPUs (AMD EPYC, Intel Xeon).", "r²SCAN+rVV10 force constants in VASP, 4 runs (98 to 103 atoms): 533 to 917 s each on 16 vCPUs (AMD EPYC, Intel Xeon).", "r²SCAN+rVV10 elastic constants in VASP, 6 runs (98 to 104 atoms): 897 to 1,613 s each on 16 vCPUs (AMD EPYC, Intel Xeon).", "HSE06 levels in VASP, 4 runs (98 to 103 atoms): 204 to 337 s each on 16 vCPUs (AMD EPYC, Intel Xeon).", "r²SCAN optical spectrum in VASP, 4 runs (98 to 103 atoms): 552 to 1,189 s each on 16 vCPUs (AMD EPYC, Intel Xeon)."]}